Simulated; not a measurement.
{"formula": "YSn2Ge", "space_group": "P4/mmm", "property": "electric field gradients and quadrupole couplings", "method": {"name": "r²SCAN", "program": "dft", "known_error": "In our tests on 74 crystals, 83 quadrupole couplings of various elements lay typically 10% from the measured ones, and within 25% four times in five, though small ones can be far off."}, "notes": ["The gradients are for atoms at rest. Vzz is the tensor's principal value of largest size. A coupling is the size of eQVzz/h, for the isotope's tabulated quadrupole moment Q (Stone, IAEA, INDC(NDS)-0833, 2021).", "Spin–orbit coupling is left out, which can move the gradients at and beside Sn. In our tests it moved some heavy elements' by next to nothing, and Bi's in Bi₂Se₃ by over half.", "The remaining notes are on the crystal's structure and ground state.", "r²SCAN puts grey tin, the reference for Sn, about 0.1 eV per atom too far below white tin, the metal (against the real difference in Mehl et al., arXiv:2010.07168). So a metal's formation energy can be about 0.1 eV too high for each Sn atom, as our fit to measured intermetallics also finds, with a wide scatter. That changes its energy above the hull only where elemental Sn is a competing phase."], "caution": "Some of these results are doubtful; see the notes after them.", "structure": {"cell": {"a": 4.447, "c": 4.837}, "sites": [["Y", "1a", 0, 0, 0], ["Sn", "2e", 0, 0.5, 0.5], ["Ge", "1c", 0.5, 0.5, 0]], "relaxed_in": "r²SCAN", "starting_structure": "a calculated one from the Alexandria database"}, "values": {"sites": {"Y": {"Vzz_1e21_V_per_m2": 1.62, "asymmetry": 0.0}, "Sn": {"Vzz_1e21_V_per_m2": 14.3, "asymmetry": 0.04}, "Ge": {"Vzz_1e21_V_per_m2": 13.6, "asymmetry": 0.0, "Vzz_axis": "along c", "isotope": "73Ge", "quadrupole_coupling_size_MHz": 64.4, "highest_NQR_line_MHz": 10.7}}}, "ground_state": {"method": "r²SCAN", "program": "dft", "energy_above_hull_meV_per_atom": 150, "magnetic_order": "none"}, "notes_on_the_results": {"notes": ["By Löwdin's projections, Ge's p orbital along the axis of Vzz holds 0.72 electrons, and the two across it 0.98 each on average. These counts move charge from anions to cations, so they compare only between sites with like neighbours, and to about 0.03 electron. In our tests such counts followed large changes of a gradient, but not always those of about 10%.", "At Y and Sn, a coarser mesh of k-points may change the gradient by up to a quarter, or by 0.04 × 10²¹ V/m² where it is small."]}, "run_times": {"this_property": ["r²SCAN single point with electric field gradients (4 atoms, 10,368 k-points): 17 s on 16 vCPUs (AMD EPYC).", "r²SCAN single point with electric field gradients (4 atoms, 3,888 k-points): 21 s on 4 vCPUs (AMD EPYC).", "r²SCAN single point (4 atoms, 2,178 k-points): 16 s on 4 vCPUs (AMD EPYC).", "Together these used 7.0 vCPU-minutes."]}}